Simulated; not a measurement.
{"reaction": "[Ni(H₂O)₆]²⁺ + C₆H₄O₂²⁻ ⇌ [Ni(C₆H₄O₂)(H₂O)₄] + 2 H₂O", "what": "Binding of C₆H₄O₂²⁻, to give Ni(II) with 1 × catecholate, at a net charge of 0", "ligand": {"name": "catecholate", "as_a_neutral_molecule": "C₆H₆O₂", "SMILES_without_its_movable_protons,_and_with_its_donors_numbered": "[O-:1]c1ccccc1[O-:2]"}, "about": "An equilibrium in water at 25 °C and infinite dilution, of the sort that decides what wet etches, cleans and polishes dissolve and keep in solution. A complex here has one central atom, and is given in its lowest form found, with whatever number of bound waters that has. Ions and ligands are crossed to fill series, so many of these species would really precipitate, polymerise or react further, or form too slowly to be seen, and none of that is considered.", "series": ["Binding of C₆H₄O₂²⁻, to give M(II) with 1 × catecholate, at a net charge of 0", "Binding of L, with a charge of −2, to give Ni(II) with 1 × L, at a net charge of 0", "Binding of C₆H₄O₂²⁻, to give Ni(II) with n × catecholate, at a net charge of +2 − 2n"], "method": {"solvent": "There are two models of the water, both inside a continuum. The fuller one gives each solute 12 explicit outer waters, beyond any that are bound to its centre. The other has no outer waters. The continuum has no hydrogen bonds, and hydrates small or highly charged ions too weakly, so without outer waters a reaction that neutralises charge is often too favourable by many powers of ten.", "structures": "The learned potential OrbMol-v2, with a cheap continuum and corrections from DFT, searched the number of bound waters, the donors, the protons' places, the shape and the conformation. The lowest forms were then relaxed in B3LYP-D4 by PySCF, in C-PCM water with SMD's radii, with def2-SVP on H to F, def2-TZVP on heavier atoms (less the main groups' f functions), and diffuse functions on N, chalcogens and halogens. They were ranked by their free energy in ωB97M-V, the main method, less 8 kJ/mol for each bound water, which is our estimate of its gain from outer waters. The lowest was given outer waters, as were any close second and any likely form with one or two more bound waters, which may last only among outer ones. The lowest of those was then taken, by that method and the potential's vibrations, or by DFT's own where those were in doubt. It's used in every method. The model with no outer waters uses the form from which that cluster was begun, which needn't be its own lowest. Except under its clusters, a species is described below as it is with no outer waters.", "outer_waters": "The learned potential searched about 250 arrangements of the outer waters on that form, and B3LYP-D4 relaxed the whole of the likeliest cluster in which the solute keeps its protons and ligands. Its vibrations are from one-sided differences of DFT's forces, less the potential's estimate of their anharmonic error. A solute X has the chemical potential of X(H₂O)₁₂, less that of (H₂O)₁₂ at a twelfth of the liquid's concentration. One minimum so stands for the liquid's many arrangements. Bound waters may come off as it relaxes, which leaves more than 12 outer ones, and those further ones are subtracted at water's own chemical potential. The solute's conformation isn't searched again among the waters, so it may keep an inner hydrogen bond that they would really open. A free ligand, or an ion with only water's ligands, usually has the mean of two or three independent searches. Any CCSD(T) value with outer waters is ωB97M-V's, plus what CCSD(T) changes in the reaction without them, in which each proton is for this counted as H₃O⁺ less H₂O. There is none if a species has another form among the waters.", "free_energies": "All methods share the terms for nuclear motion: a rigid rotor with B3LYP-D4's unscaled harmonic vibrations, from differences of its forces, with Grimme's free-rotor entropy for modes under about 100 cm⁻¹. Small imaginary wavenumbers, which waters' nearly free turns often give, count as real. The terms include the spin's multiplicity and the symmetry number, which for a complex and its clusters is that of its donors on the nearest ideal polyhedron, halved if it's chiral and its ligand isn't. A linear complex has the whole molecule's, if that is larger. Other forms, conformers and orbital degeneracy aren't counted. Solutes are at 1 mol/L, and water is the pure liquid.", "energies": "Final energies are single points by PySCF, in the def2-TZVPD basis with density fitting, in SMD's continuum of water at 25 °C, with SMD18's radii for Br and I and at least 2 Å for each metal. Elements past Kr have def2's scalar-relativistic core potentials, and there is no other relativity, no spin–orbit coupling and no counterpoise correction. The second continuum is C-PCM, with 1.2 times the van der Waals radii (1.32 Å for H, and at least 2.4 Å for metals) and no surface tensions. The values in a vacuum are on the same structures. There most ions with two or more negative charges don't bind their last electrons, which only the basis holds in. Open shells are unrestricted. Several fillings of the centre's open shell were tried where its levels lie close.", "water": "With outer waters, a water molecule's chemical potential is the step from (H₂O)₁₂ to (H₂O)₁₃, by the means of about 16 searches of each. Without them, it's that of one molecule in the continuum, at 55.34 mol/L.", "properties": "Charges, spins and Wiberg's bond orders are of ωB97M-V's orbitals in SMD, in intrinsic atomic orbitals that are built on the free atoms' Hartree–Fock orbitals. The frontier levels are that calculation's too, where the lowest empty one is often a diffuse state, and the dipole is about the centre of mass.", "tests": "Of 464 species that were searched again with twice the starts, 13 came out over 14 kJ/mol lower with outer waters, which is 2.5 powers of ten in a constant, and 13 as much higher. The largest fall was 25 kJ/mol. Of 925 searches of outer waters on ions that had several, 1 ended over 25 kJ/mol above their middle one, or the lower of two. Such a stray is left out, but wouldn't be noticed in a complex with a ligand, which nearly always has only one. In 189 reactions with no outer waters, ωB97M-V/def2-QZVPPD was 2.9 kJ/mol from the main method on average (4.2% of their free energies' mean size). In 189 reactions with no outer waters, ωB97M-V by Psi4 was 0.9 kJ/mol from the main method on average (1.3% of their free energies' mean size).", "runs": "The runs below include those on rival forms, whose warnings needn't apply to the forms that are used."}, "doubts": ["Some of these results are doubtful; see the notes after them."], "results": [{"model": "with 12 outer waters", "equation": "[Ni(H₂O)₆]²⁺ + C₆H₄O₂²⁻ ⇌ [Ni(C₆H₄O₂)(H₂O)₄] + 2 H₂O", "known_error": "Against 553 binding constants that were measured, or follow from measured constants, ωB97M-V's values with 12 outer waters were 2.5 powers of ten off on average (50% of their mean size), with a mean error of +1.8. The other methods' average misses were: PBE0-D3(BJ) 3.3, r²SCAN-D4 2.9, CCSD(T) 2.5 (on 131). Between like-charged cases that differ only in the ion or the ligand, the 2741 changes were off by 67% of their measured mean size, and 92% of the 1754 of a power of ten or more had the right sign. Within one oxidation state, the 2708 changes were off by 67% of their measured mean size, and 92% of the 1736 of a power of ten or more had the right sign. The check of ωB97M-V, whose marks were 2 powers of ten, 50% and 85%, was missed. For the 172 with a ligand that we class, like this one, as binding by two donors, the mean error was +2.3, with a standard deviation of 1.8. For the 77 with this case's charges, the mean error was +2.1, with a standard deviation of 2.1. For the 43 with this ion, the mean error was +3.4, with a standard deviation of 2.5. For the 9 with this ligand, the mean error was +2.7, with a standard deviation of 2.2.", "scatter": "Independent searches of one solute's outer waters scatter by about 6 kJ/mol, which here is a standard deviation of about 1.3 in the value.", "log₁₀ K of binding": {"ωB97M-V": 15.8, "PBE0-D3(BJ)": 16.2, "r²SCAN-D4": 15.2}, "agreement": "The 3 methods agree in sign, and span 1.0, or 6% of ωB97M-V's value. They share the structures and the model of the water, whose errors aren't in that spread."}, {"model": "with no outer waters", "equation": "[Ni(H₂O)₆]²⁺ + C₆H₄O₂²⁻ ⇌ [Ni(C₆H₄O₂)(H₂O)₄] + 2 H₂O", "known_error": "Against 553 binding constants that were measured, or follow from measured constants, ωB97M-V's values with no outer waters were 9.3 powers of ten off on average (185% of their mean size), with a mean error of +9.3. The other methods' average misses were: PBE0-D3(BJ) 10.0, r²SCAN-D4 10.1, LC-ωPBE-D3(BJ) 10.4, CCSD(T) 9.1 (on 188). Between like-charged cases that differ only in the ion or the ligand, the 2741 changes were off by 121% of their measured mean size, and 93% of the 1754 of a power of ten or more had the right sign. Within one oxidation state, the 2708 changes were off by 120% of their measured mean size, and 93% of the 1736 of a power of ten or more had the right sign. The check of ωB97M-V, whose marks were 2 powers of ten, 50% and 85%, was missed. For the 172 with a ligand that we class, like this one, as binding by two donors, the mean error was +9.8, with a standard deviation of 4.6. For the 77 with this case's charges, the mean error was +10.2, with a standard deviation of 3.4. For the 43 with this ion, the mean error was +9.3, with a standard deviation of 5.4. For the 9 with this ligand, the mean error was +15.7, with a standard deviation of 6.3.", "log₁₀ K of binding": {"ωB97M-V": 25.6, "PBE0-D3(BJ)": 25.5, "r²SCAN-D4": 26.1, "LC-ωPBE-D3(BJ)": 26.7}, "agreement": "The 4 methods agree in sign, and span 1.2, or 5% of ωB97M-V's value. They share the structures and the model of the water, whose errors aren't in that spread.", "in_another_continuum": {"ωB97M-V in C-PCM": 35.1}}], "free_energy's_parts_kJ_per_mol": {"ωB97M-V energy in a vacuum": -1720.2, "ωB97M-V SMD solvation": 1593.0, "B3LYP-D4 nuclear motion, with spin and symmetry": -19.1, "total with no outer waters": -146.3, "ωB97M-V change to the model with outer waters": 56.1, "total with 12 outer waters": -90.2}, "species": [{"species": "[Ni(H₂O)₆]²⁺", "spin": "triplet", "spins_tried": ["triplet"], "ωB97M-V_⟨S²⟩": 2.003, "coordination_number": 6, "shape": "octahedral", "bonds_to_the_centre": [{"donor": "H₂O", "B3LYP-D4_lengths_Å": [2.083, 2.084, 2.085, 2.086, 2.086, 2.088], "ωB97M-V_bond_orders": [0.17, 0.17, 0.17, 0.17, 0.17, 0.16]}], "ωB97M-V_charges_e": {"Ni": 1.42, "H₂O, on average": 0.1}, "ωB97M-V_spin_on_the_centre": 1.78, "most_positive_proton": {"on": "O", "ωB97M-V_charge_e": 0.436, "B3LYP-D4_bond_length_Å": 0.972}, "ωB97M-V_levels_eV": {"highest filled": -11.33, "lowest empty": 0.349}, "ωB97M-V_dipole_D": 3.65, "ωB97M-V_SMD_solvation_energy_kJ_per_mol": -916.6, "B3LYP-D4_zero_point_energy_kJ_per_mol": 390.5, "B3LYP-D4_symmetric_stretch_of_the_bonds_to_the_centre_cm⁻¹": 361, "symmetry_number": 24, "searched": {"relaxations by the learned potential": 264, "constitutions ranked by DFT": 7, "forms that DFT began to relax": 5}, "its_clusters_with_outer_waters": [{"hydrogen_bonds_given_to_the_outer_waters": 12, "hydrogen_bonds_taken_from_them": 6, "ωB97M-V_charge_on_them_e": 0.51, "B3LYP-D4_bonds_to_the_centre_Å": {"H₂O": [2.1, 2.103, 2.104, 2.112, 2.113, 2.114]}, "ωB97M-V_chemical_potential_less_that_with_no_outer_waters_kJ_per_mol": -19.2}, {"hydrogen_bonds_given_to_the_outer_waters": 12, "hydrogen_bonds_taken_from_them": 5, "ωB97M-V_charge_on_them_e": 0.55, "B3LYP-D4_bonds_to_the_centre_Å": {"H₂O": [2.098, 2.099, 2.101, 2.102, 2.119, 2.124]}, "ωB97M-V_chemical_potential_less_that_with_no_outer_waters_kJ_per_mol": -19.9}, {"hydrogen_bonds_given_to_the_outer_waters": 12, "hydrogen_bonds_taken_from_them": 5, "ωB97M-V_charge_on_them_e": 0.56, "B3LYP-D4_bonds_to_the_centre_Å": {"H₂O": [2.079, 2.094, 2.108, 2.108, 2.121, 2.14]}, "ωB97M-V_chemical_potential_less_that_with_no_outer_waters_kJ_per_mol": -19.3}]}, {"species": "C₆H₄O₂²⁻", "spin": "singlet", "ωB97M-V_most_negative_donor's_charge_e": -0.92, "ωB97M-V_levels_eV": {"highest filled": -6.271, "lowest empty": 1.374}, "ωB97M-V_dipole_D": 12.17, "ωB97M-V_SMD_solvation_energy_kJ_per_mol": -926.7, "B3LYP-D4_zero_point_energy_kJ_per_mol": 218.0, "symmetry_number": 2, "searched": {"relaxations by the learned potential": 132, "constitutions ranked by DFT": 1, "forms that DFT began to relax": 3}, "its_clusters_with_outer_waters": [{"hydrogen_bonds_given_to_the_outer_waters": 0, "hydrogen_bonds_taken_from_them": 6, "ωB97M-V_charge_on_them_e": -0.68, "ωB97M-V_chemical_potential_less_that_with_no_outer_waters_kJ_per_mol": -67.7}, {"hydrogen_bonds_given_to_the_outer_waters": 0, "hydrogen_bonds_taken_from_them": 6, "ωB97M-V_charge_on_them_e": -0.68, "ωB97M-V_chemical_potential_less_that_with_no_outer_waters_kJ_per_mol": -67.4}, {"hydrogen_bonds_given_to_the_outer_waters": 0, "hydrogen_bonds_taken_from_them": 6, "ωB97M-V_charge_on_them_e": -0.65, "ωB97M-V_chemical_potential_less_that_with_no_outer_waters_kJ_per_mol": -65.4}]}, {"species": "[Ni(C₆H₄O₂)(H₂O)₄]", "spin": "triplet", "spins_tried": ["triplet"], "ωB97M-V_⟨S²⟩": 2.003, "coordination_number": 6, "shape": "octahedral", "opposite_each_other": ["H₂O and H₂O", "H₂O and phenolic O of C₆H₄O₂", "H₂O and phenolic O of C₆H₄O₂"], "bonds_to_the_centre": [{"donor": "phenolic O of C₆H₄O₂", "B3LYP-D4_lengths_Å": [1.998, 2.0], "ωB97M-V_bond_orders": [0.24, 0.24]}, {"donor": "H₂O", "B3LYP-D4_lengths_Å": [2.13, 2.135, 2.153, 2.153], "ωB97M-V_bond_orders": [0.14, 0.14, 0.14, 0.14]}], "ωB97M-V_charges_e": {"Ni": 1.37, "C₆H₄O₂": -1.68, "H₂O, on average": 0.08}, "ωB97M-V_spin_on_the_centre": 1.76, "most_positive_proton": {"on": "O", "ωB97M-V_charge_e": 0.431, "B3LYP-D4_bond_length_Å": 0.971}, "ωB97M-V_levels_eV": {"highest filled": -6.945, "lowest empty": 0.591}, "ωB97M-V_dipole_D": 12.73, "ωB97M-V_SMD_solvation_energy_kJ_per_mol": -188.7, "B3LYP-D4_zero_point_energy_kJ_per_mol": 481.8, "symmetry_number": 2, "searched": {"relaxations by the learned potential": 528, "constitutions ranked by DFT": 65, "forms that DFT began to relax": 13}, "other_forms": [{"form": "[Ni(C₆H₄O₂)(H₂O)₃]", "spin": "triplet", "shape": "square pyramidal", "donors": {"phenolic O of C₆H₄O₂": 2, "H₂O": 3}, "free_energy_above_it_with_no_outer_waters_kJ_per_mol": {"ωB97M-V": 14.4, "PBE0-D3(BJ)": 9.3, "r²SCAN-D4": 15.9, "LC-ωPBE-D3(BJ)": 8.3}}, {"form": "[Ni(C₆H₅O₂)(OH)(H₂O)₄]", "spin": "triplet", "shape": "octahedral", "donors": {"phenolic O of C₆H₅O₂": 1, "H₂O": 4, "OH": 1}, "the_ligands'_movable_protons_are_on": {"phenolic O": 1}, "free_energy_above_it_with_no_outer_waters_kJ_per_mol": {"ωB97M-V": 32.0, "PBE0-D3(BJ)": 29.4, "r²SCAN-D4": 27.2, "LC-ωPBE-D3(BJ)": 35.0}}], "B3LYP-D4_harmonic_wavenumbers_cm⁻¹": "141i 72i 26 76 82 89 101 106 124 126 132 140 168 206 222 239 269 277 306 313 322 431 438 442 449 475 497 501 518 525 547 559 582 616 618 748 754 794 857 871 926 968 1043 1104 1140 1228 1280 1286 1353 1466 1512 1573 1579 1581 1584 1605 1611 3149 3154 3165 3180 3747 3748 3755 3757 3822 3823 3830 3831", "B3LYP-D4_atoms_Å": "Ni 0.000 0.000 0.000; O -0.151 -0.266 -1.975; C -0.605 -1.501 -2.217; C -0.819 -1.991 -3.515; C -1.300 -3.295 -3.733; C -1.573 -4.125 -2.644; C -1.365 -3.654 -1.336; C -0.884 -2.358 -1.096; O -0.674 -1.878 0.137; H -0.603 -1.332 -4.362; H -1.458 -3.651 -4.756; H -1.948 -5.141 -2.802; H -1.576 -4.298 -0.475; O -1.990 0.800 0.196; O 0.158 0.309 2.106; O 2.052 -0.650 0.066; O 0.680 2.004 -0.238; H -2.245 1.312 -0.589; H -2.612 0.054 0.218; H -0.711 0.315 2.540; H 0.661 -0.386 2.560; H 2.063 -1.621 0.080; H 2.511 -0.413 -0.757; H 1.377 2.250 0.392; H 1.068 2.156 -1.115", "its_clusters_with_outer_waters": [{"hydrogen_bonds_given_to_the_outer_waters": 8, "hydrogen_bonds_taken_from_them": 8, "ωB97M-V_charge_on_them_e": -0.04, "B3LYP-D4_bonds_to_the_centre_Å": {"phenolic O of C₆H₄O₂": [2.042, 2.051], "H₂O": [2.114, 2.115, 2.138, 2.168]}, "ωB97M-V_chemical_potential_less_that_with_no_outer_waters_kJ_per_mol": -48.2}], "the_first_cluster's_B3LYP-D4_atoms_Å": "Ni 0.000 0.000 0.000; O -0.267 -0.409 -1.983; C -0.572 -1.705 -2.160; C -0.848 -2.248 -3.424; C -1.122 -3.618 -3.574; C -1.122 -4.455 -2.456; C -0.853 -3.924 -1.185; C -0.577 -2.560 -1.020; O -0.313 -2.018 0.187; H -0.844 -1.582 -4.291; H -1.334 -4.021 -4.568; H -1.332 -5.522 -2.564; H -0.849 -4.568 -0.302; O -2.080 0.435 0.230; O 0.256 0.321 2.074; O 2.142 -0.306 -0.123; O 0.327 2.056 -0.365; H -2.311 1.216 -0.330; H -2.663 -0.308 -0.067; H -0.592 0.142 2.551; H 0.958 -0.232 2.513; H 2.307 -1.230 0.170; H 2.376 -0.280 -1.086; H 0.750 2.515 0.398; H 0.843 2.269 -1.185; O 2.024 -2.804 1.061; H 1.077 -2.646 0.765; H 2.275 -3.686 0.753; O -1.105 1.544 -3.520; H -0.843 0.719 -3.008; H -1.415 1.243 -4.386; O 2.310 -1.054 3.174; H 2.311 -1.802 2.536; H 2.976 -0.428 2.809; O 3.856 0.808 1.751; H 3.314 0.516 0.982; H 4.763 0.545 1.535; O -3.683 -1.727 -0.304; H -3.307 -2.197 0.476; H -3.299 -2.188 -1.067; O 2.346 -2.796 -3.846; H 1.383 -2.899 -3.739; H 2.728 -3.408 -3.198; O -2.224 -2.643 1.868; H -2.136 -3.547 2.203; H -1.422 -2.472 1.284; O 2.252 -0.167 -2.826; H 2.457 -1.036 -3.236; H 1.277 -0.227 -2.629; O 1.416 2.556 -2.816; H 1.955 1.755 -2.969; H 0.552 2.327 -3.227; O -2.286 -0.111 2.979; H -2.467 0.286 2.102; H -2.323 -1.075 2.781; O 1.197 2.906 2.087; H 0.831 2.011 2.282; H 0.565 3.529 2.475; O -2.233 2.731 -1.280; H -1.337 2.781 -0.884; H -2.037 2.379 -2.177"}], "notes_on_the_results": {"doubts": ["[Ni(C₆H₄O₂)(H₂O)₄]: It has an imaginary wavenumber of 141i cm⁻¹, which was counted as real, so it may not be a minimum."]}, "run_times": ["a search by a learned potential (OrbMol-v2, with a cheap continuum), with single points by B3LYP-D4 in C-PCM water in PySCF, 4 runs (3 to 28 atoms): 18 to 1,078 s each on 8 vCPUs (AMD EPYC, Intel Xeon).", "relaxation of the likeliest forms by B3LYP-D4 in C-PCM water, in PySCF, 2 runs (19 to 22 atoms): 481 to 640 s each on 8 vCPUs (AMD EPYC).", "a search by a learned potential (OrbMol-v2, with a cheap continuum), with single points and forces by B3LYP-D4 in C-PCM water in PySCF, 3 runs (19 to 28 atoms): 189 to 1,625 s each on 8 vCPUs (AMD EPYC).", "relaxation of the likeliest forms by B3LYP-D4 in C-PCM water, in PySCF, 2 runs (3 to 12 atoms): 17 to 85 s each on 4 vCPUs (AMD EPYC).", "vibrations by B3LYP-D4 in C-PCM water, in PySCF, 2 runs (3 to 12 atoms): 5 to 221 s each on 4 vCPUs (AMD EPYC).", "def2-TZVPD single points in PySCF, in four functionals in SMD water, and in ωB97M-V also in C-PCM and a vacuum, 12 runs (3 to 25 atoms): 11 to 1,960 s each on 4 vCPUs (AMD EPYC, Intel Xeon).", "vibrations by B3LYP-D4 in C-PCM water, in PySCF, 3 runs (19 to 25 atoms): 258 to 942 s each on 16 vCPUs (AMD EPYC).", "a search of outer waters by a learned potential (OrbMol-v2, with a cheap continuum), 7 runs (48 to 61 atoms): 633 to 1,311 s each on 32 vCPUs (AMD EPYC, Intel Xeon).", "relaxation with outer waters by B3LYP-D4 in C-PCM water, in PySCF, 6 runs (48 to 55 atoms): 545 to 1,260 s each on 16 vCPUs (AMD EPYC, Intel Xeon).", "vibrations with outer waters by B3LYP-D4 in C-PCM water, in PySCF, 20 runs (48 to 61 atoms): 985 to 2,768 s each on 32 vCPUs (AMD EPYC, Intel Xeon).", "def2-TZVPD single points in PySCF, in three functionals in SMD water, 6 runs (48 to 55 atoms): 778 to 1,486 s each on 16 vCPUs (AMD EPYC, Intel Xeon).", "relaxation of the likeliest forms by B3LYP-D4 in C-PCM water, in PySCF, 3 runs (25 to 28 atoms): 344 to 1,939 s each on 16 vCPUs (AMD EPYC, Intel Xeon).", "def2-TZVPD single points in PySCF, in four functionals in SMD water, and in ωB97M-V also in C-PCM and a vacuum, 2 runs (28 atoms): 1,323 to 1,956 s each on 8 vCPUs (AMD EPYC).", "vibrations by B3LYP-D4 in C-PCM water, in PySCF (28 atoms): 746 s on 32 vCPUs (AMD EPYC).", "relaxation with outer waters by B3LYP-D4 in C-PCM water, in PySCF (61 atoms): 1,318 s on 32 vCPUs (AMD EPYC).", "def2-TZVPD single points in PySCF, in three functionals in SMD water (61 atoms): 1,272 s on 32 vCPUs (Intel Xeon)."]}